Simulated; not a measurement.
{"formula": "K3CeU3S8", "space_group": "R-3m", "property": "band gap", "method": {"name": "HSE06, without phonons or spin–orbit coupling", "program": "dft", "known_error": "We have no test on such magnets, and in our tests on four magnetic dioxides of actinides HSE06 missed the measured gap by 0.3 eV on average."}, "notes": ["The least direct gap is taken within one spin.", "HSE06 with spin–orbit coupling isn't set up here for magnets.", "Spin–orbit coupling, which is left out, splits a partly filled f shell, and may change this gap markedly.", "Coordinates of k are in the reciprocal axes of the conventional cell.", "The remaining notes are on the crystal's structure and ground state.", "r²SCAN leaves the 4f electron of trivalent Ce at the Fermi level, which can make an insulator a metal. A partly filled 4f shell has several states in r²SCAN, and a calculation can end in one that is up to 0.1 eV per atom above the lowest.", "A partly filled 5f shell has several states in r²SCAN, and a calculation can end in one that is up to 0.1 eV per atom above the lowest, with another gap and another ranking of the magnetic orders.", "The ground state's moments on uranium are the spins alone, without the orbital moments that spin–orbit coupling brings. The real moments on uranium, and their order, may be quite different, or they may vanish.", "r²SCAN puts the filled 5f levels of uranium too high and the empty ones too low, which can close a gap, and then makes its magnetic order unreliable.", "r²SCAN+rVV10 can give a metal moments that are too large, or that the real one lacks, and can choose the wrong order."], "caution": "Some of these results are doubtful; see the notes after them.", "values": {"band_gap_eV": 0.13, "gap_type": "indirect", "valence_top_at": "Γ", "conduction_bottom_at": "zone-boundary point k = (0.5, 0, 0.5)", "least_direct_gap_eV": 0.26, "least_direct_gap_at": "zone-boundary point k = (0, 0.5, 1)", "band_gap_with_spin_orbit_eV": null}, "structure": {"cell": {"a": 8.232, "c": 21.885}, "sites": [["K", "9d", 0.5, 0, 0.5], ["Ce", "3a", 0, 0, 0], ["U", "9e", 0.5, 0, 0], ["S", "6c", 0, 0, 0.2648], ["S", "18h", 0.1634, 0.8366, 0.5988]], "relaxed_in": "r²SCAN+rVV10", "starting_structure": "a calculated one from the Alexandria database"}, "ground_state": {"method": "r²SCAN+rVV10", "program": "dft", "energy_above_hull_meV_per_atom": 35, "band_gap_eV": 0.0, "band_gap_with_spin_orbit_eV": 0.0, "magnetic_order": "ferromagnetic", "kind_of_order_is_decided_in_this_method": false}, "notes_on_the_results": {"notes": ["Both edges belong to the majority spin.", "HSE06's state is the lower of two that were found with the d or f orbitals filled differently, by 2 meV per atom.", "The remaining notes are on the crystal's structure and ground state.", "The magnetic order is undecided, since an order that lay near or below parallel spins in rougher runs has no final run on this structure.", "A distortion to a lower symmetry strains the crystal by up to 0.2%, which is averaged out in the structure that is given."]}, "run_times": {"this_property": ["HSE06 single point with band energies (15 atoms, 36 k-points, bands at 7 k-points, spin-polarised): 92 min on 16 vCPUs (Intel Xeon).", "HSE06 single point with band energies, 2 runs (15 atoms, 36 k-points, spin-polarised): 69 min (bands at 8 k-points) and 72 min (bands at 7 k-points) on 32 vCPUs (Intel Xeon).", "PBEsol+U single point, 2 runs (15 atoms, 9 k-points, spin-polarised): 32 s to 3.0 min each on 4 vCPUs (Intel Xeon).", "PBEsol+U search for the lowest filling of the orbitals (15 atoms, 9 k-points, spin-polarised, light settings): 12 min on 4 vCPUs (Intel Xeon).", "Together these used 101 vCPU-hours."]}}